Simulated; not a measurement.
{"formula": "KF·2H2O", "space_group": "Pmc2_1", "property": "electric field gradients and quadrupole couplings", "method": {"name": "r²SCAN+rVV10", "program": "dft", "known_error": "In our tests on 74 crystals, 83 quadrupole couplings of various elements lay typically 10% from the measured ones, and within 25% four times in five, though small ones can be far off."}, "notes": ["The gradients are for atoms at rest. Vzz is the tensor's principal value of largest size. A coupling is the size of eQVzz/h, for the isotope's tabulated quadrupole moment Q (Stone, IAEA, INDC(NDS)-0833, 2021). A site's number counts its element's sites in the structure's order.", "Our tests had no ²H. Where water or a CH₃, NH₃ or NH₄ group turns, a measured coupling is an average, and can be far smaller.", "The remaining notes are on the crystal's structure and ground state.", "The gap in r²SCAN+rVV10 is typically 20 to 30% too narrow, by our tests."], "caution": "Some of these results are doubtful; see the notes after them.", "structure": {"cell": {"a": 4.054, "b": 5.099, "c": 8.654}, "sites": [["K", "2a", 0, 0.1093, 0], ["O", "2a", 0, 0.3009, 0.2903], ["O", "2b", 0.5, 0.2068, 0.6048], ["H", "2b", 0.5, 0.2739, 0.7106], ["H", "2b", 0.5, 0.3621, 0.5386], ["H", "4c", 0.1906, 0.4054, 0.3228], ["F", "2b", 0.5, 0.4028, 0.893]], "relaxed_in": "r²SCAN+rVV10", "starting_structure": "a calculated one from the Materials Project"}, "values": {"sites": {"K": {"Vzz_1e21_V_per_m2": 0.61, "asymmetry": 0.13, "Vzz_axis": "at 53° to its shortest bond (to F)", "isotope": "39K", "quadrupole_coupling_size_MHz": 0.885, "highest_NQR_line_MHz": 0.444}, "O1": {"Vzz_1e21_V_per_m2": -13.4, "asymmetry": 0.84, "isotope": "17O", "quadrupole_coupling_size_MHz": 8.28, "highest_NQR_line_MHz": 2.25}, "O2": {"Vzz_1e21_V_per_m2": -13.5, "asymmetry": 0.84, "isotope": "17O", "quadrupole_coupling_size_MHz": 8.37, "highest_NQR_line_MHz": 2.27}, "H1": {"Vzz_1e21_V_per_m2": 3.51, "asymmetry": 0.13, "isotope": "2H", "quadrupole_coupling_size_MHz": 0.242, "highest_NQR_line_MHz": 0.189}, "H2": {"Vzz_1e21_V_per_m2": 3.55, "asymmetry": 0.13, "isotope": "2H", "quadrupole_coupling_size_MHz": 0.246, "highest_NQR_line_MHz": 0.192}, "H3": {"Vzz_1e21_V_per_m2": 3.44, "asymmetry": 0.13, "isotope": "2H", "quadrupole_coupling_size_MHz": 0.238, "highest_NQR_line_MHz": 0.186}, "F": {"Vzz_1e21_V_per_m2": 1.24, "asymmetry": 0.0}}}, "ground_state": {"method": "r²SCAN+rVV10", "program": "dft", "energy_above_hull_meV_per_atom": 0, "magnetic_order": "none"}, "notes_on_the_results": {"notes": ["Among the atoms of K, Vzz lies along 2 different directions.", "Where the asymmetry is near 1, Vzz's sign and axis say little."]}, "run_times": {"this_property": ["r²SCAN+rVV10 single point with electric field gradients (16 atoms, 210 k-points): 16 s on 4 vCPUs (AMD EPYC)."]}}